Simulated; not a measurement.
{"formula": "YZrTe4", "space_group": "P2/m", "property": "Bader charges", "method": {"name": "r²SCAN+rVV10, with Bader's analysis of the density", "program": "our DFT code", "known_error": "In our tests on over 100 crystals, our DFT code's and VASP's mean charges of an element differed by 0.01 e in the median, and by about 0.3 e at most, in perchlorates, where our DFT code's match a calculation with all the electrons."}, "notes": ["Sites are numbered by element in the order of the structure's list, and are given only where an element's atoms differ by 0.05 e or more.", "A Bader charge is not an oxidation state: in a salt it's usually smaller, and in an alloy it also counts how the atoms share the space.", "Our own script averages the atoms' charges, and gives any maximum of the density on a bond between two like atoms of a non-metal or metalloid to those atoms.", "Electrons between the atoms, as in an electride, count as an atom's unless the density has a maximum there.", "The values leave out spin–orbit coupling."], "structure": {"cell": {"a": 6.653, "b": 4.089, "c": 7.203, "beta": 90.23}, "sites": [["Y", "1a", 0, 0, 0], ["Zr", "1f", 0, 0.5, 0.5], ["Te", "2m", 0.2634, 0, 0.3462], ["Te", "2n", 0.2707, 0.5, 0.8169]], "relaxed_in": "r²SCAN+rVV10", "starting_structure": "a calculated one from the Alexandria database"}, "values": {"mean_charges_e": {"Y": 1.78, "Zr": 1.77, "Te": -0.89}, "charges_of_unlike_sites_e": {"Te1": -0.86, "Te2": -0.92}, "mean_basin_volumes_Å3": {"Y": 16.0, "Zr": 15.2, "Te": 41.2}}, "ground_state": {"method": "r²SCAN+rVV10", "program": "our DFT code", "energy_above_hull_meV_per_atom": 109, "magnetic_order": "none"}, "run_times": {"this_property": ["Our DFT code, r²SCAN+rVV10 single point with Bader charges (6 atoms, 450 k-points): 9 s on 16 vCPUs (AMD EPYC)."]}}